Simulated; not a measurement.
{"material": "ZrO2 with Y on 6.25% of the cation sites and Nb on 6.25% of the cation sites, stress-free", "series": ["Fluorite oxides with 2 Y on cation sites and 2 Nb on cation sites, in a cell of 32 formula units, stress-free: the host changes", "ZrO2 with 2 X on cation sites and 2 Nb on cation sites, in a cell of 32 formula units, stress-free: the element X changes", "ZrO2 with n Y on cation sites and n Nb on cation sites, in a cell of 32 formula units, stress-free: the number n changes", "ZrO2 with 2 Y on cation sites and 2 X on cation sites, in a cell of 32 formula units, stress-free: the element X changes"], "method": "Plane-wave PAW DFT in our DFT code, with static nuclei, in a neutral periodic cell of 32 formula units, Zr28Y2Nb2O64. Structures were searched with the learned potential PET-MAD, which also proposed the steps, and relaxed on r²SCAN+rVV10's forces at the k-point (¼, ¼, ¼). Values in r²SCAN, PBEsol and LDA are each relaxed again in that functional, on its own lattice, and HSE06's are single points on the r²SCAN+rVV10 structures. Energies, gaps and charges are taken on four k-points that include Γ, after a search for lower electronic states, which also tries spin in the main method, and in the others if the gap is narrow. A gap is between the last filled and the first empty level there, a defect's included. The smooth cutoff is centred at 570 eV, or 510 eV in HSE06. The cell's edges are free and its angles held, but for the monoclinic phase's own. The polar phase's long axis is a, its polar and spacer layers alternate along b, and its polar axis is c. Space groups are those of the pure oxides. Each phase was tested for a plateau by relaxing its atoms further, towards 0.001 eV/Å, and then its cell if they moved, and any fall of over 0.5 meV per formula unit was kept. The cations are in one fixed quasi-random arrangement. Coordinations are Hoppe's effective ones, with their weighted bond lengths. The search for the tetragonal phase leans against forms in which Hf and Zr lose their eighth bond, and of two searches for a sevenfold phase, one that keeps it whole is preferred to one that half collapses. Two cells' levels are lined up by the mean electrostatic potential at their O atoms. There is no vibrational, surface or interface energy.", "known_errors": ["The checks against measurements give mean differences, for r²SCAN+rVV10 unless another method is named. Our marks were set beforehand. A value's is in brackets, and changes between compositions or stresses have to be within 50% of their size, with 80% going the right way.", "The polar phase's lattice constants, against measured ones of HfO2 with Ce, Y or Zr and of ZrO2: 0.6% off on 16 values (mark 1%). This met our marks.", "The HSE06 gap, against a film of Hf0.5Zr0.5O2: 6% too high on 1 value (mark 10%). This met our marks.", "The tetragonal phase's energy over the monoclinic's at 0 K, against the heats of that change in hot HfO2 and ZrO2: 28% too high on 2 values (mark 30%); the change is 98% off. This missed our marks.", "Whether the dopants with which one lab found a high remanent polarisation (Y, La, Sr, Ba, Nd, Sm and Er) favour polar over monoclinic HfO2, at 6.25%, more than those with a low one (Al, Ga, In, Mg, Co and Ni): 42 of 42 pairs go the right way. This met our marks. The order within either group wasn't tested.", "Which way HfO2's phases move with more Y, Sr, Ba, Mg or Ce, against experiment: 5 of 6 go the right way. This met our marks. The wrong one is Mg's.", "Other dopants weren't checked, nor the effects of vacancies or strain.", "VASP's r²SCAN+rVV10 differs by 6% on 23 energies (of 36 meV per formula unit on average).", "In undoped crystals, on 33 energies (of 47 meV per formula unit on average), the differences from the RPA are 6% for r²SCAN+rVV10, 33% for r²SCAN, 13% for PBEsol, 35% for LDA and 50% for HSE06.", "A doped cell's stress-free phases are searched twice, the second time harder. So a lower form may remain.", "Another quasi-random arrangement of the dopants changed 84 energies between phases by 24% on average, and 28 meV per formula unit at most."], "energy_over_the_polar_phase_meV_per_formula_unit": {"monoclinic (P2₁/c)": {"r²SCAN+rVV10": -27.4, "r²SCAN": -43.0, "PBEsol": -46.0, "LDA": -33.2, "HSE06": -54.0, "methods_agree_on_the_sign": "yes"}, "antipolar orthorhombic (Pbca)": {"r²SCAN+rVV10": -12.9, "r²SCAN": -8.6, "PBEsol": -10.2, "LDA": -12.6, "HSE06": -5.8, "methods_agree_on_the_sign": "yes"}, "tetragonal (P4₂/nmc)": {"r²SCAN+rVV10": 10.3, "r²SCAN": 13.4, "PBEsol": 11.5, "LDA": -2.8, "HSE06": 14.4, "methods_agree_on_the_sign": "no"}}, "lowest_of_these": {"r²SCAN+rVV10": "monoclinic", "r²SCAN": "monoclinic", "PBEsol": "monoclinic", "LDA": "monoclinic", "HSE06": "monoclinic"}, "r²SCAN+rVV10_over_the_polar_phase_in_two_other_quasi_random_arrangements_searched_once_meV_per_formula_unit": [{"monoclinic": -31.7, "antipolar": -13.4, "tetragonal": 4.4}, {"monoclinic": -27.9, "antipolar": -13.3, "tetragonal": 22.8}], "changes": {"from": "ZrO2, stress-free", "the monoclinic (P2₁/c) phase's energy over the polar phase's, in meV per formula unit": {"r²SCAN+rVV10": 6.8, "r²SCAN": 7.4, "PBEsol": 6.7, "LDA": 6.3, "HSE06": 8.7, "methods_agree_on_the_sign": "yes"}, "the antipolar orthorhombic (Pbca) phase's energy over the polar phase's, in meV per formula unit": {"r²SCAN+rVV10": 0.9, "r²SCAN": 1.4, "PBEsol": 1.0, "LDA": 0.6, "HSE06": 1.6, "methods_agree_on_the_sign": "too close to tell"}, "the tetragonal (P4₂/nmc) phase's energy over the polar phase's, in meV per formula unit": {"r²SCAN+rVV10": -16.5, "r²SCAN": -17.0, "PBEsol": -14.5, "LDA": -12.9, "HSE06": -17.3, "methods_agree_on_the_sign": "yes"}, "the polar phase's gap, in eV": {"r²SCAN+rVV10": -0.81, "r²SCAN": -0.8, "PBEsol": -0.71, "LDA": -0.72, "HSE06": -0.83, "methods_agree_on_the_sign": "yes"}, "the polar phase's last filled and first empty levels, in eV": {"HSE06": [0.03, -0.8]}}, "phases": {"polar orthorhombic (Pca2₁)": {"search": "PET-MAD relaxed 51 starts, of which 51 kept this phase, and r²SCAN+rVV10 refined 2.", "r²SCAN+rVV10": {"a_b_c_A": [5.276, 5.069, 5.091], "volume_per_cation_site_A3": 34.04, "by_element": {"Y": {"coordination": 6.8, "bond_A": 2.262, "bader_charge_e": 2.25}, "Zr": {"coordination": 6.7, "bond_A": 2.146, "bader_charge_e": 2.69}, "Nb": {"coordination": 6.4, "bond_A": 2.042, "bader_charge_e": 2.88}, "O": {"coordination": 3.3, "bond_A": 2.141, "bader_charge_e": -1.34}}, "mean_anion_shifts_from_fluorite_A": {"tetragonal_along_a": 0.357, "polar_along_c": 0.285, "antipolar_along_c": 0.276}, "rms_shift_from_the_pure_phase_A": 0.07}, "r²SCAN": {"a_b_c_A": [5.293, 5.08, 5.106]}, "PBEsol": {"a_b_c_A": [5.262, 5.059, 5.08]}, "LDA": {"a_b_c_A": [5.217, 5.023, 5.039]}, "gap_eV": {"r²SCAN+rVV10": 3.59, "r²SCAN": 3.6, "PBEsol": 3.16, "LDA": 3.18, "HSE06": 4.69}}, "monoclinic (P2₁/c)": {"search": "PET-MAD relaxed 51 starts, of which 51 kept this phase, and r²SCAN+rVV10 refined 2.", "r²SCAN+rVV10": {"a_b_c_A": [5.29, 5.132, 5.24], "angles_deg": [90.0, 90.0, 99.0], "volume_per_cation_site_A3": 35.12, "by_element": {"Y": {"coordination": 6.8, "bond_A": 2.253, "bader_charge_e": 2.24}, "Zr": {"coordination": 6.7, "bond_A": 2.142, "bader_charge_e": 2.68}, "Nb": {"coordination": 6.4, "bond_A": 2.045, "bader_charge_e": 2.88}, "O": {"coordination": 3.4, "bond_A": 2.14, "bader_charge_e": -1.33}}}, "r²SCAN": {"a_b_c_A": [5.337, 5.158, 5.23], "angles_deg": [90.0, 90.0, 99.3]}, "PBEsol": {"a_b_c_A": [5.301, 5.134, 5.216], "angles_deg": [90.0, 90.0, 99.5]}, "LDA": {"a_b_c_A": [5.24, 5.09, 5.189], "angles_deg": [90.0, 90.0, 99.4]}, "gap_eV": {"r²SCAN+rVV10": 3.54, "r²SCAN": 3.5, "PBEsol": 3.07, "LDA": 3.12, "HSE06": 4.6}, "last_filled_and_first_empty_levels'_shifts_from_the_polar_phase_eV": {"HSE06": [-0.02, -0.11]}}, "antipolar orthorhombic (Pbca)": {"search": "PET-MAD relaxed 51 starts, of which 51 kept this phase, and r²SCAN+rVV10 refined 2.", "r²SCAN+rVV10": {"a_b_c_A": [5.262, 5.04, 5.092], "volume_per_cation_site_A3": 33.76, "by_element": {"Y": {"coordination": 6.9, "bond_A": 2.266, "bader_charge_e": 2.25}, "Zr": {"coordination": 6.8, "bond_A": 2.149, "bader_charge_e": 2.69}, "Nb": {"coordination": 6.7, "bond_A": 2.053, "bader_charge_e": 2.88}, "O": {"coordination": 3.4, "bond_A": 2.144, "bader_charge_e": -1.34}}}, "r²SCAN": {"a_b_c_A": [5.272, 5.053, 5.106]}, "PBEsol": {"a_b_c_A": [5.25, 5.029, 5.079]}, "LDA": {"a_b_c_A": [5.212, 4.994, 5.038]}, "gap_eV": {"r²SCAN+rVV10": 3.62, "r²SCAN": 3.6, "PBEsol": 3.19, "LDA": 3.22, "HSE06": 4.72}, "last_filled_and_first_empty_levels'_shifts_from_the_polar_phase_eV": {"HSE06": [-0.13, -0.1]}}, "tetragonal (P4₂/nmc)": {"search": "PET-MAD relaxed 51 starts, of which 51 kept this phase, and r²SCAN+rVV10 refined 2.", "r²SCAN+rVV10": {"a_b_c_A": [5.202, 5.103, 5.088], "volume_per_cation_site_A3": 33.77, "by_element": {"Y": {"coordination": 7.7, "bond_A": 2.308, "bader_charge_e": 2.26}, "Zr": {"coordination": 6.7, "bond_A": 2.154, "bader_charge_e": 2.7}, "Nb": {"coordination": 4.3, "bond_A": 1.926, "bader_charge_e": 2.84}, "O": {"coordination": 3.2, "bond_A": 2.145, "bader_charge_e": -1.34}}, "rms_shift_from_the_pure_phase_A": 0.12, "share_of_Hf_and_Zr_with_eight_bonds_of_those_that_vacancies_allow": 1}, "r²SCAN": {"a_b_c_A": [5.231, 5.112, 5.1]}, "PBEsol": {"a_b_c_A": [5.177, 5.093, 5.075]}, "LDA": {"a_b_c_A": [5.101, 5.062, 5.036]}, "gap_eV": {"r²SCAN+rVV10": 3.75, "r²SCAN": 3.77, "PBEsol": 3.32, "LDA": 3.28, "HSE06": 4.86}, "last_filled_and_first_empty_levels'_shifts_from_the_polar_phase_eV": {"HSE06": [-0.17, 0.0]}}, "non-polar orthorhombic (Pbcn)": {"search": "PET-MAD relaxed 51 starts, of which 51 kept this phase, and r²SCAN+rVV10 refined 2.", "not_found": "In r²SCAN+rVV10 it relaxed to a structure nearer to the tetragonal phase. It ended 0.12 Å rms from the pure tetragonal phase, with 0 atoms over 0.7 Å from its sites, and 8% of the way to the monoclinic phase. That end lies at +10.3 meV per formula unit from the polar phase."}}, "r²SCAN+rVV10_structure_of_the_polar_phase": {"cell_A": [[10.551, 0.0, 0.0], [0.0, 10.138, 0.0], [0.0, 0.0, 10.183]], "fractional_positions": {"Y": "0.0127 0.0076 0.0017; 0.5133 0.5046 0.5008", "Zr": "0.0162 0.0085 0.5002; 0.9848 0.2427 0.2517; 0.9864 0.2413 0.7495; 0.0143 0.5083 0.0006; 0.0152 0.5084 0.4995; 0.9841 0.7422 0.2529; 0.9825 0.7409 0.7500; 0.2349 0.0090 0.2484; 0.2344 0.0091 0.7498; 0.2635 0.2401 0.9965; 0.2665 0.2394 0.4972; 0.2344 0.5080 0.7518; 0.2675 0.7429 0.9980; 0.2637 0.7432 0.5017; 0.5156 0.0089 0.0011; 0.5143 0.0072 0.4971; 0.4870 0.2417 0.2518; 0.4848 0.2395 0.7506; 0.5149 0.5080 0.9992; 0.4861 0.7413 0.2495; 0.7359 0.0103 0.2498; 0.7376 0.0088 0.7530; 0.7655 0.2441 0.0020; 0.7664 0.2412 0.5018; 0.7345 0.5108 0.2494; 0.7339 0.5077 0.7496; 0.7666 0.7422 0.9985; 0.7639 0.7412 0.4993", "Nb": "0.2339 0.5095 0.2487; 0.4848 0.7415 0.7481", "O": "0.1369 0.1515 0.1301; 0.1176 0.1434 0.3761; 0.1343 0.1427 0.6241; 0.1240 0.1509 0.8711; 0.0696 0.4172 0.1876; 0.1879 0.4126 0.4206; 0.0693 0.4087 0.6777; 0.1844 0.4122 0.9315; 0.1423 0.6396 0.1298; 0.1153 0.6427 0.3753; 0.1357 0.6416 0.6256; 0.1147 0.6431 0.8773; 0.0728 0.9055 0.1910; 0.1861 0.9102 0.4336; 0.0689 0.9071 0.6790; 0.1907 0.9062 0.9251; 0.3839 0.1145 0.1251; 0.3670 0.0974 0.3749; 0.3841 0.1049 0.6250; 0.3679 0.1038 0.8759; 0.3126 0.3552 0.1835; 0.4309 0.3256 0.4262; 0.3197 0.3448 0.6746; 0.4312 0.3405 0.9306; 0.3828 0.6035 0.1277; 0.3543 0.6071 0.3694; 0.3857 0.6171 0.6341; 0.3679 0.6083 0.8751; 0.3233 0.8456 0.1717; 0.4348 0.8354 0.4311; 0.3224 0.8397 0.6843; 0.4404 0.8365 0.9213; 0.6340 0.1441 0.1255; 0.6160 0.1418 0.3748; 0.6344 0.1365 0.6261; 0.6139 0.1443 0.8771; 0.5657 0.4093 0.1797; 0.6901 0.4039 0.4235; 0.5721 0.4041 0.6904; 0.6844 0.4142 0.9345; 0.6327 0.6436 0.1221; 0.6212 0.6497 0.3713; 0.6322 0.6505 0.6316; 0.6104 0.6482 0.8715; 0.5675 0.9102 0.1808; 0.6834 0.9113 0.4332; 0.5621 0.8990 0.6855; 0.6847 0.9131 0.9331; 0.8785 0.1135 0.1318; 0.8672 0.1067 0.3777; 0.8867 0.1050 0.6269; 0.8608 0.1139 0.8725; 0.8220 0.3477 0.1778; 0.9384 0.3379 0.4331; 0.8190 0.3410 0.6794; 0.9371 0.3399 0.9319; 0.8864 0.6104 0.1249; 0.8670 0.6047 0.3757; 0.8830 0.6058 0.6244; 0.8640 0.6004 0.8756; 0.8191 0.8437 0.1774; 0.9327 0.8395 0.4311; 0.8155 0.8420 0.6787; 0.9284 0.8312 0.9224"}}, "run_times": ["one phase's search with PET-MAD, and its r²SCAN+rVV10 relaxations in our DFT code, 3 runs (96 atoms): 204 to 312 s each on 4 vCPUs (AMD EPYC).", "one phase's search with PET-MAD, and its r²SCAN+rVV10 relaxations in our DFT code, 17 runs (96 atoms): 144 to 674 s each on 8 vCPUs (AMD EPYC).", "tighter r²SCAN+rVV10 relaxations of the phases in our DFT code, 12 runs (96 atoms): 42 to 242 s each on 8 vCPUs (AMD EPYC, Intel Xeon).", "r²SCAN+rVV10 single points in our DFT code, with a search for lower electronic states and Bader charges (96 atoms): 777 s on 16 vCPUs (AMD EPYC).", "the phases, bands and saddle relaxed again in r²SCAN, in our DFT code, with steps from PET-MAD (96 atoms): 1,681 s on 8 vCPUs (AMD EPYC).", "tighter r²SCAN relaxations of the phases in our DFT code (96 atoms): 965 s on 8 vCPUs (Intel Xeon).", "r²SCAN single points in our DFT code, with a search for lower electronic states (96 atoms): 365 s on 16 vCPUs (AMD EPYC).", "the phases, bands and saddle relaxed again in PBEsol, in our DFT code, with steps from PET-MAD (96 atoms): 1,194 s on 8 vCPUs (AMD EPYC).", "tighter PBEsol relaxations of the phases in our DFT code (96 atoms): 123 s on 8 vCPUs (AMD EPYC).", "PBEsol single points in our DFT code, with a search for lower electronic states (96 atoms): 95 s on 16 vCPUs (AMD EPYC).", "the phases, bands and saddle relaxed again in LDA, in our DFT code, with steps from PET-MAD (96 atoms): 1,524 s on 8 vCPUs (AMD EPYC).", "tighter LDA relaxations of the phases in our DFT code (96 atoms): 1,588 s on 8 vCPUs (Intel Xeon).", "LDA single points in our DFT code, with a search for lower electronic states (96 atoms): 83 s on 16 vCPUs (AMD EPYC).", "HSE06 single points in our DFT code, with a search for lower electronic states (96 atoms): 57 s on one H200.", "r²SCAN+rVV10 single points in our DFT code, with a search for lower electronic states, 2 runs (96 atoms): 106 s each on 16 vCPUs (AMD EPYC)."]}